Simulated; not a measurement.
{"material": "amorphous Ga₄₃Sn₄₀Zn₁₇ oxide", "family": "amorphous oxide semiconductors", "design": {"base": "Ga", "second": "Sn", "second_percent": 40, "third": "Zn", "third_percent": 17, "fourth": null, "fourth_percent": 0}, "nominal_atomic_percent": {"Ga": 16.44, "O": 61.76, "Sn": 15.3, "Zn": 6.5}, "method": "One cell of this glass, which learned potentials quenched from the melt and DFT then relaxed. One cell's values scatter about the glass's. Springs kept the hot anions from pairing. So fast a quench leaves more disorder than a real glass has, and the composition may really crystallise or unmix. VASP then calculated the cells in r²SCAN+rVV10 at one k-point, without spin. A cell counts as relaxed if no force is over 0.15 eV/Å. A learned potential proposes how the ions follow a strain or a field, and directions in which it slides are pinned. That can leave one cell's modulus a fifth too high. The moduli are Voigt's averages, an upper bound. Neighbours are counted within 1.32 times the cation's usual distance to its three nearest anions, and their means are over the cations. The mean bond length averages each kind of bond's median. The formation energy is from the elements' crystals and molecules, whose runs had their own cutoff and k-meshes, with no correction. The electrons' responses are plain r²SCAN's. ε∞ is from our DFT code, by perturbation theory on a 3×3×3 mesh, with the cells as VASP had relaxed them. The ions' part of κ is VASP's, with Born charges from a finite field at one k-point. The spectrum is VASP's, of independent electrons on a 3×3×3 mesh, with the empty bands raised by HSE06's shift. Tauc's line is fitted where α is 30,000 to 200,000 per cm, and no gap is given where it ends well below the cells' lowest transitions. The index is at 633 nm, from our DFT code's ε∞, with that spectrum's dispersion.", "check_against_measurements": {"summary": "Against measurements on dense films and bulk glasses of oxides and oxynitrides, this method's mean error, and its root-mean-square error in a change, were: density 1% low and 5% (45 cases); Young's modulus 18% low and 21% (29 cases); index 1% high and 3% (34 cases); dielectric constant κ 3% low and 37% (76 cases); Tauc gap 13% low and 23% (31 cases, and 1 with no value). Over amorphous materials of all sorts, they were 1% high and 2% for 50 bond lengths, and 1% high and 13% for 53 coordination numbers. No formation energy or thermal conductivity was compared. Those cases had ε∞ from VASP's finite field at one k-point, so the index and κ with our DFT code's ε∞ haven't been compared with measurements.", "properties": {"density": {"bar": "met", "least_change_taken_as_resolved": "12%"}, "Young's modulus": {"bar": "missed, with an error in a change of 21% (23% among films), against a bar of 11% and 64% for predicting no change", "least_change_taken_as_resolved": "26%"}, "refractive index": {"bar": "missed, with an error in a change of 4.1% among films, against a bar of 3.5% and 19% for predicting no change", "least_change_taken_as_resolved": "7%"}, "dielectric constant κ": {"bar": "missed, with an error in a change of 37% (45% among films), against a bar of 15% and 90% for predicting no change", "least_change_taken_as_resolved": "57%"}, "mean bond length": {"bar": "missed, with an error in a change of 2.7% among films, against a bar of 2% and 22% for predicting no change", "least_change_taken_as_resolved": "4%"}, "mean coordination number": {"bar": "missed, with an error in a change of 13% (15% among films), against a bar of 10% and 69% for predicting no change", "least_change_taken_as_resolved": "17%"}}}, "atoms_in_the_cell": {"Ga": 16, "O": 61, "Sn": 15, "Zn": 7}, "density_g_per_cm3": 5.74, "youngs_modulus_gpa": 114.681, "mean_coordination": 5.079, "mean_bond_length_angstrom": 1.997, "formation_energy_ev_per_atom": -1.815, "static_dielectric_constant": 12.211, "refractive_index": 1.999, "bulk_modulus_gpa": 93.519, "shear_modulus_gpa": 44.257, "electronic_dielectric_constant": 3.842, "hse06_gap_between_levels_at_gamma_ev": 2.783, "failures": [], "structure_from_the_learned_potential": {"cubic_cell_side_angstrom": 10.784, "positions_angstrom": {"Ga": [[10.634, 3.633, 4.655], [0.888, 6.686, 9.682], [7.347, 10.599, 5.548], [4.907, 3.962, 4.607], [2.344, 6.955, 1.633], [0.82, 9.917, 9.269], [3.965, 6.319, 9.629], [5.417, 3.731, 9.839], [1.185, 1.014, 6.675], [4.876, 5.399, 1.837], [8.722, 5.895, 9.181], [2.403, 1.963, 8.993], [0.601, 9.587, 1.475], [5.762, 5.297, 7.076], [5.614, 2.385, 1.909], [7.863, 6.755, 5.975]], "O": [[2.418, 6.492, 8.667], [3.989, 8.501, 3.566], [5.967, 3.718, 6.054], [0.598, 8.389, 10.412], [10.503, 5.609, 8.769], [1.393, 2.797, 10.262], [10.682, 9.153, 4.765], [3.802, 8.436, 6.41], [7.722, 5.229, 7.093], [9.674, 3.777, 0.77], [3.921, 0.56, 4.042], [0.828, 8.583, 7.752], [6.809, 6.891, 4.437], [1.292, 2.775, 2.084], [1.708, 7.111, 5.034], [5.641, 4.048, 2.916], [9.257, 6.608, 2.952], [0.807, 1.958, 4.692], [7.114, 9.313, 10.219], [3.641, 7.306, 0.437], [9.491, 9.464, 1.368], [6.719, 2.816, 8.569], [4.404, 9.952, 1.082], [9.749, 9.919, 8.849], [7.447, 4.842, 9.9], [4.814, 4.991, 8.565], [5.306, 7.635, 9.435], [7.092, 1.311, 6.546], [2.033, 10.469, 5.672], [8.342, 7.605, 8.65], [3.801, 2.187, 1.796], [6.432, 2.833, 0.35], [1.967, 0.255, 8.38], [5.736, 9.786, 5.019], [6.138, 7.193, 6.843], [4.069, 1.487, 6.626], [5.351, 10.198, 7.864], [0.922, 0.107, 0.206], [9.253, 6.714, 0.133], [4.188, 4.684, 0.227], [1.186, 5.828, 0.623], [3.242, 5.753, 2.75], [3.154, 3.427, 4.375], [9.103, 1.361, 10.588], [9.312, 3.179, 8.208], [0.806, 4.636, 5.887], [9.568, 7.218, 6.059], [8.434, 10.528, 4.155], [6.742, 9.087, 2.2], [7.883, 9.307, 6.759], [4.231, 2.229, 9.331], [4.294, 5.667, 5.385], [1.55, 2.62, 7.484], [10.221, 0.391, 6.344], [9.749, 1.233, 2.48], [1.311, 10.686, 2.977], [0.436, 4.928, 3.367], [8.927, 3.243, 5.009], [6.431, 0.957, 2.643], [1.219, 8.109, 2.424], [6.111, 6.662, 1.457]], "Sn": [[10.183, 5.521, 1.581], [2.453, 1.708, 3.304], [9.097, 8.71, 10.348], [2.212, 5.253, 4.53], [9.954, 9.136, 6.807], [5.013, 7.605, 5.038], [10.362, 0.315, 4.194], [3.967, 10.417, 6.016], [10.774, 1.879, 0.816], [6.614, 8.664, 8.294], [7.968, 3.167, 6.717], [5.504, 1.4, 7.934], [5.517, 8.416, 0.539], [8.291, 3.047, 10.095], [5.134, 10.184, 2.919]], "Zn": [[8.154, 0.022, 2.145], [1.948, 9.014, 4.156], [2.16, 7.515, 6.947], [2.651, 3.479, 0.789], [7.55, 7.373, 2.664], [10.517, 7.225, 4.305], [0.307, 4.06, 7.756]]}}, "structure_relaxed_by_dft": {"cubic_cell_side_angstrom": 10.78, "positions_angstrom": {"Ga": [[10.63, 3.628, 4.642], [0.88, 6.688, 9.674], [7.344, 10.592, 5.531], [4.907, 3.935, 4.62], [2.348, 6.945, 1.642], [0.828, 9.918, 9.267], [3.96, 6.313, 9.632], [5.425, 3.74, 9.838], [1.181, 1.032, 6.661], [4.887, 5.388, 1.855], [8.695, 5.874, 9.138], [2.403, 1.974, 8.995], [0.596, 9.572, 1.47], [5.751, 5.304, 7.062], [5.613, 2.377, 1.919], [7.86, 6.769, 5.976]], "O": [[2.413, 6.483, 8.661], [3.986, 8.481, 3.535], [5.984, 3.709, 6.062], [0.604, 8.394, 10.428], [10.492, 5.613, 8.75], [1.379, 2.814, 10.258], [10.685, 9.153, 4.77], [3.802, 8.432, 6.395], [7.731, 5.233, 7.11], [9.665, 3.779, 0.771], [3.912, 0.55, 4.038], [0.826, 8.572, 7.765], [6.808, 6.887, 4.426], [1.283, 2.782, 2.091], [1.72, 7.107, 5.033], [5.654, 4.037, 2.928], [9.253, 6.602, 2.95], [0.816, 1.949, 4.696], [7.104, 9.322, 10.21], [3.632, 7.333, 0.437], [9.474, 9.456, 1.37], [6.727, 2.806, 8.572], [4.42, 9.981, 1.065], [9.741, 9.915, 8.851], [7.425, 4.837, 9.912], [4.811, 4.991, 8.556], [5.304, 7.633, 9.428], [7.088, 1.307, 6.542], [2.033, 10.46, 5.678], [8.327, 7.605, 8.645], [3.794, 2.193, 1.795], [6.435, 2.817, 0.358], [1.97, 0.266, 8.369], [5.728, 9.772, 5.007], [6.132, 7.201, 6.839], [4.091, 1.503, 6.594], [5.344, 10.202, 7.861], [0.922, 0.119, 0.205], [9.256, 6.706, 0.122], [4.184, 4.694, 0.234], [1.196, 5.813, 0.618], [3.244, 5.738, 2.759], [3.147, 3.414, 4.381], [9.09, 1.348, 10.597], [9.312, 3.177, 8.223], [0.808, 4.629, 5.883], [9.575, 7.221, 6.058], [8.436, 10.507, 4.139], [6.733, 9.082, 2.193], [7.876, 9.295, 6.751], [4.235, 2.231, 9.324], [4.307, 5.655, 5.39], [1.571, 2.641, 7.473], [10.203, 0.397, 6.341], [9.752, 1.237, 2.482], [1.317, 10.674, 2.97], [0.444, 4.93, 3.356], [8.925, 3.216, 5.018], [6.432, 0.954, 2.674], [1.196, 8.082, 2.436], [6.11, 6.664, 1.454]], "Sn": [[10.181, 5.527, 1.571], [2.45, 1.702, 3.294], [9.08, 8.702, 10.343], [2.212, 5.244, 4.536], [9.952, 9.136, 6.808], [5.011, 7.601, 5.023], [10.358, 0.312, 4.19], [3.965, 10.416, 6.012], [10.768, 1.885, 0.813], [6.604, 8.666, 8.288], [7.967, 3.162, 6.728], [5.499, 1.408, 7.927], [5.507, 8.417, 0.537], [8.279, 3.038, 10.104], [5.132, 10.177, 2.914]], "Zn": [[8.147, 0.033, 2.138], [1.95, 9.001, 4.152], [2.163, 7.51, 6.95], [2.63, 3.513, 0.801], [7.557, 7.375, 2.653], [10.517, 7.229, 4.297], [0.319, 4.063, 7.764]]}}, "run_times": ["r²SCAN response to a field in our DFT code, 4 runs (97 to 99 atoms): 25 to 28 s each on one H100."]}